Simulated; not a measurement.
{"material": "amorphous Nd₂O₃ on 4H-SiC", "family": "amorphous insulators on GaN and silicon carbide", "design": {"channel": "4H-SiC", "host": "Nd", "guest": null, "share": 0.5, "nitrogen": 0}, "what": "one cell of amorphous Nd₂O₃", "formula": "Nd38O57", "method": "Quenched from the melt with the learned potential PET-MAD, which also gave the vibrations, and relaxed with its cell in r²SCAN (our DFT code). The gap with vibrations is from one snapshot, so its difference from the gap at rest is noisy. A gap is at Γ. It passes over one filled level for every 20 anions, and up to as many empty ones that are spread over fewer than ten atoms. The optical permittivity is from r²SCAN in VASP.", "check_against_measurements": {"summary": "Barriers for holes were compared with 18 photoemission values from three groups, mostly of simple oxides on GaN. A change of insulator within one group's values was 0.63 eV off, against 1.03 eV for predicting no change, but among the metal oxides alone it was hardly better than predicting no change. Barriers for electrons failed the same check (1.6 eV off, no better than no change), and oxynitrides, the interface's own dipole and the other properties are unchecked.", "properties": {"barrier for holes": {"bar": "missed, with an error in a change of 0.63 eV, where 0.5 was allowed and predicting no change gives 1.03", "least_change_taken_as_resolved": "0.65 eV"}}, "failed": {"barrier for electrons": "an error in a change of 1.63 eV, against a bar of 0.50 and 1.60 for predicting no change"}}, "known_limit": "Against 12 measured cases on GaN and SiC, ten of this method's conduction edges were within about 0.8 eV, as often high as low. MgO's was about 3 eV too low, and that of an oxide of Al and Ti 1.5 eV too high. So a change in the barrier for electrons between insulators was no better than predicting none. Where our DFT code holds a lanthanide's 4f shell in the core, it uses pslibrary's PAW files with an added f projector. That projector was set by agreement with VASP, so a repeat in VASP isn't wholly independent.", "caveats": ["The learned potential treated Nd as La. DFT has Nd with its 4f shell in the core, so the edges leave out any 4f levels.", "By our own rule, a cell is partly crystallised if its cations' strongest Bragg peak is over half a perfect crystal's. Glassy ones have 0.15 to 0.4 of it, and some lie between.", "The hybrid's gaps of these glasses can miss those of real films by about 2 eV either way. Silica's is 9.9 eV against a measured 8.9 (Afanas'ev and Stesmans, 2000), and MgO's barriers on GaN are 2.3 eV for holes and 0.1 for electrons, against a measured 1.2 and 2.8 (Supardan and colleagues, 2019)."], "quench_ps": 13.8, "partly_crystallised": false, "density_g_cm3": 6.434, "optical_permittivity_zz": 4.035, "gap_ev": {"r2scan": 3.529, "hse06": 4.462, "dielectric_dependent_pbe0": 5.174, "dielectric_dependent_pbe0_with_vibrations": 4.995}, "cations": {"Nd": {"anions_around": 6.079, "median_bond_angstrom": 2.39}}, "largest_force_left_ev_angstrom": 0.055, "structure_from_learned_potential": {"lattice_angstrom": [[11.971, 0.0, 0.0], [0.0, 11.971, 0.0], [0.0, 0.0, 11.971]], "sites_fractional": [["O", 0.3214, 0.8929, 0.3613], ["Nd", 0.3832, 0.301, 0.8778], ["Nd", 0.7165, 0.7497, 0.3227], ["O", 0.8061, 0.112, 0.3534], ["Nd", 0.1753, 0.9032, 0.6367], ["Nd", 0.692, 0.5996, 0.6072], ["O", 0.5793, 0.0807, 0.5586], ["O", 0.8454, 0.3598, 0.3487], ["Nd", 0.201, 0.4764, 0.3481], ["O", 0.2636, 0.9282, 0.0524], ["Nd", 0.432, 0.9892, 0.992], ["Nd", 0.9676, 0.8709, 0.1185], ["Nd", 0.4524, 0.7471, 0.7692], ["O", 0.1965, 0.7295, 0.5566], ["O", 0.8445, 0.4693, 0.0076], ["Nd", 0.4416, 0.4454, 0.6448], ["O", 0.63, 0.9217, 0.3586], ["Nd", 0.1613, 0.2261, 0.6903], ["Nd", 0.6832, 0.8799, 0.9027], ["O", 0.9017, 0.7202, 0.2585], ["O", 0.7727, 0.2054, 0.1268], ["O", 0.6622, 0.7831, 0.7258], ["O", 0.8587, 0.6087, 0.7284], ["O", 0.8612, 0.8281, 0.8785], ["Nd", 0.89, 0.7968, 0.6843], ["O", 0.5374, 0.2081, 0.3398], ["Nd", 0.1868, 0.7957, 0.9142], ["Nd", 0.156, 0.5644, 0.7048], ["Nd", 0.4302, 0.2599, 0.179], ["O", 0.4446, 0.8639, 0.5963], ["O", 0.6063, 0.4305, 0.518], ["Nd", 0.9353, 0.2212, 0.2377], ["O", 0.711, 0.5651, 0.2802], ["Nd", 0.3511, 0.2553, 0.4645], ["Nd", 0.6948, 0.0435, 0.204], ["O", 0.7677, 0.9021, 0.098], ["Nd", 0.8933, 0.5212, 0.2384], ["O", 0.0105, 0.5348, 0.4112], ["O", 0.8176, 0.2376, 0.588], ["Nd", 0.4641, 0.0196, 0.3702], ["O", 0.0713, 0.4214, 0.1912], ["O", 0.3178, 0.8995, 0.8031], ["O", 0.5183, 0.7858, 0.954], ["O", 0.271, 0.0886, 0.5524], ["Nd", 0.4604, 0.5849, 0.0542], ["Nd", 0.4128, 0.0504, 0.6892], ["O", 0.58, 0.6822, 0.4642], ["O", 0.0301, 0.3831, 0.6827], ["O", 0.0506, 0.2153, 0.8784], ["O", 0.367, 0.3829, 0.309], ["O", 0.2833, 0.6627, 0.0486], ["Nd", 0.1551, 0.0329, 0.3483], ["O", 0.2703, 0.398, 0.7447], ["Nd", 0.9336, 0.3623, 0.8405], ["Nd", 0.1633, 0.5115, 0.0381], ["O", 0.0721, 0.7738, 0.753], ["O", 0.0431, 0.7057, 0.0366], ["O", 0.0519, 0.962, 0.9544], ["O", 0.2823, 0.144, 0.8115], ["O", 0.8037, 0.2154, 0.8597], ["O", 0.546, 0.5749, 0.728], ["O", 0.8036, 0.769, 0.5072], ["O", 0.5051, 0.0369, 0.1648], ["Nd", 0.533, 0.5092, 0.3389], ["Nd", 0.6946, 0.3415, 0.0187], ["O", 0.4503, 0.6547, 0.2312], ["Nd", 0.1637, 0.1074, 0.0105], ["Nd", 0.692, 0.2629, 0.4387], ["Nd", 0.9778, 0.3594, 0.5001], ["O", 0.0419, 0.9194, 0.4915], ["Nd", 0.9274, 0.0538, 0.8363], ["O", 0.1844, 0.3435, 0.4971], ["O", 0.5541, 0.4211, 0.135], ["O", 0.3114, 0.1444, 0.3098], ["Nd", 0.3706, 0.7232, 0.4639], ["O", 0.3367, 0.4287, 0.0252], ["O", 0.0394, 0.0594, 0.6833], ["Nd", 0.6592, 0.1862, 0.7325], ["O", 0.2899, 0.6476, 0.8027], ["O", 0.0595, 0.5219, 0.8759], ["O", 0.7978, 0.9895, 0.6882], ["Nd", 0.9038, 0.0621, 0.5237], ["O", 0.3539, 0.1684, 0.025], ["O", 0.1018, 0.862, 0.2587], ["Nd", 0.6421, 0.8971, 0.567], ["O", 0.4534, 0.2496, 0.6624], ["O", 0.5645, 0.0329, 0.8347], ["Nd", 0.2798, 0.7892, 0.1987], ["O", 0.212, 0.6633, 0.3273], ["O", 0.3656, 0.5298, 0.4897], ["Nd", 0.9052, 0.6377, 0.9192], ["O", 0.0553, 0.0829, 0.1744], ["O", 0.0233, 0.1779, 0.4165], ["Nd", 0.0431, 0.7385, 0.4025], ["O", 0.5777, 0.3119, 0.868]]}, "structure_after_r2scan": {"lattice_angstrom": [[11.402, -0.23, 0.311], [-0.23, 11.939, 0.904], [0.311, 0.904, 12.203]], "sites_fractional": [["O", 0.3221, 0.8989, 0.3528], ["Nd", 0.3812, 0.3413, 0.8938], ["Nd", 0.6601, 0.7574, 0.2623], ["O", 0.816, 0.1134, 0.3719], ["Nd", 0.2293, 0.8707, 0.6009], ["Nd", 0.7021, 0.6084, 0.5939], ["O", 0.5858, 0.0827, 0.5486], ["O", 0.8548, 0.3608, 0.3831], ["Nd", 0.1809, 0.506, 0.3732], ["O", 0.3187, 0.9367, 0.0327], ["Nd", 0.4686, 0.0762, 0.9781], ["Nd", 0.935, 0.8155, 0.092], ["Nd", 0.4492, 0.7145, 0.737], ["O", 0.2909, 0.6778, 0.6136], ["O", 0.7861, 0.4247, 0.9222], ["Nd", 0.4289, 0.4379, 0.6044], ["O", 0.6183, 0.9381, 0.3317], ["Nd", 0.1734, 0.2472, 0.7205], ["Nd", 0.6742, 0.8599, 0.847], ["O", 0.8656, 0.7314, 0.2699], ["O", 0.8316, 0.2463, 0.1224], ["O", 0.657, 0.771, 0.6948], ["O", 0.8759, 0.6075, 0.7083], ["O", 0.8557, 0.7999, 0.8887], ["Nd", 0.9161, 0.7983, 0.6751], ["O", 0.5316, 0.2635, 0.3357], ["Nd", 0.224, 0.813, 0.9056], ["Nd", 0.1564, 0.569, 0.7478], ["Nd", 0.3907, 0.2864, 0.1798], ["O", 0.4569, 0.8605, 0.555], ["O", 0.6149, 0.4235, 0.5104], ["Nd", 0.9629, 0.253, 0.2664], ["O", 0.6864, 0.5678, 0.2514], ["Nd", 0.2591, 0.2363, 0.449], ["Nd", 0.7366, 0.0597, 0.2005], ["O", 0.7581, 0.9005, 0.1168], ["Nd", 0.8789, 0.5368, 0.2675], ["O", 0.9776, 0.5619, 0.4332], ["O", 0.8197, 0.2308, 0.6042], ["Nd", 0.4562, 0.039, 0.3907], ["O", 0.0601, 0.4382, 0.2304], ["O", 0.3337, 0.8944, 0.7563], ["O", 0.5288, 0.7287, 0.9165], ["O", 0.3052, 0.0506, 0.5293], ["Nd", 0.438, 0.6044, 0.0551], ["Nd", 0.422, 0.0714, 0.6805], ["O", 0.6024, 0.7062, 0.4525], ["O", 0.0137, 0.367, 0.7362], ["O", 0.078, 0.1714, 0.8934], ["O", 0.3129, 0.3879, 0.304], ["O", 0.2481, 0.6801, 0.08], ["Nd", 0.1487, 0.0164, 0.3305], ["O", 0.2769, 0.4162, 0.7502], ["Nd", 0.9451, 0.3087, 0.9161], ["Nd", 0.139, 0.5226, 0.0626], ["O", 0.1004, 0.7713, 0.7489], ["O", 0.9519, 0.6261, 0.0779], ["O", 0.0704, 0.9225, 0.9615], ["O", 0.3403, 0.1605, 0.8284], ["O", 0.8261, 0.1517, 0.8799], ["O", 0.5335, 0.551, 0.7023], ["O", 0.828, 0.7795, 0.5137], ["O", 0.5746, 0.1378, 0.1216], ["Nd", 0.5233, 0.4681, 0.3262], ["Nd", 0.6633, 0.3209, 0.0476], ["O", 0.4591, 0.6926, 0.2239], ["Nd", 0.1687, 0.0736, 0.0341], ["Nd", 0.687, 0.2493, 0.4513], ["Nd", 0.9423, 0.3971, 0.5615], ["O", 0.0499, 0.9048, 0.5057], ["Nd", 0.9584, 0.0223, 0.8325], ["O", 0.1337, 0.3649, 0.5249], ["O", 0.5371, 0.4382, 0.1228], ["O", 0.3097, 0.1369, 0.3007], ["Nd", 0.397, 0.7243, 0.4412], ["O", 0.3156, 0.4356, 0.0384], ["O", 0.0653, 0.0896, 0.6758], ["Nd", 0.6936, 0.1883, 0.763], ["O", 0.2851, 0.6362, 0.8629], ["O", 0.04, 0.494, 0.913], ["O", 0.8229, 0.9693, 0.6952], ["Nd", 0.9312, 0.0814, 0.5406], ["O", 0.3328, 0.1952, 0.0378], ["O", 0.0865, 0.8761, 0.2188], ["Nd", 0.6599, 0.8942, 0.5229], ["O", 0.3615, 0.2543, 0.6042], ["O", 0.5762, 0.0304, 0.8199], ["Nd", 0.2807, 0.8068, 0.199], ["O", 0.1971, 0.6943, 0.3614], ["O", 0.3764, 0.5291, 0.4455], ["Nd", 0.873, 0.5953, 0.9058], ["O", 0.0719, 0.127, 0.1804], ["O", 0.073, 0.1649, 0.412], ["Nd", 0.999, 0.7574, 0.3939], ["O", 0.5673, 0.2676, 0.891]]}, "run_times": ["r²SCAN and HSE06 on the channel's crystal in our DFT code (8 atoms): 8 s on 16 vCPUs (Intel Xeon).", "melt, quench and vibrations of the glass with PET-MAD, 6 runs (95 atoms): 1,860 to 2,078 s each on 4 vCPUs (AMD EPYC).", "r²SCAN relaxation of the glass in our DFT code, 6 runs (95 atoms): 143 to 691 s each on 16 vCPUs (AMD EPYC, Intel Xeon).", "levels of the glass in our DFT code, once with HSE06 and twice with dielectric-dependent PBE0, 6 runs (95 atoms): 255 to 420 s each on 16 vCPUs (AMD EPYC, Intel Xeon).", "melt and quench of the insulator on the channel with PET-MAD, 10 runs (265 atoms): 585 to 1,486 s each on 16 vCPUs (AMD EPYC).", "r²SCAN relaxation of the stack in our DFT code, 10 runs (361 atoms): 249 to 399 s each on 16 vCPUs (AMD EPYC, Intel Xeon)."]}